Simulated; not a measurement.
{"formula": "KNa2RhH6", "space_group": "P-3m1", "property": "effective masses", "method": {"name": "r²SCAN without spin–orbit coupling or phonons, as the bare bands' conductivity masses, averaged over each edge's carriers at 300 K", "program": "The DFT code and BoltzTraP2 26.3.1"}, "notes": ["A carrier's mass is the harmonic mean over directions.", "The distance to the next band is the least at one k-point, among the states within 0.1 eV of the edge.", "The remaining notes are on the crystal's structure and ground state.", "The gap in r²SCAN is typically 20 to 30% too narrow, by our tests."], "caution": "Some of these results are doubtful; see the notes after them.", "structure": {"cell": {"a": 5.291, "c": 6.616}, "sites": [["K", "1a", 0, 0, 0], ["Na", "2d", "1/3", "2/3", 0.4277], ["Rh", "1b", 0, 0, 0.5], ["H", "6i", 0.1453, 0.8547, 0.6504]], "relaxed_in": "r²SCAN", "starting_structure": "a calculated one from the Alexandria database"}, "values": {"electron_mass_mₑ": 0.66, "electron_masses_by_direction_mₑ": {"in the ab plane": 0.71, "along c": 0.58}, "electron_density_of_states_mass_mₑ": 0.65, "effective_density_of_conduction_states_at_300_K_per_cm3": 1.3e+19, "conduction_bottom_at": "Γ", "distance_to_the_next_conduction_band_eV": 2.22, "hole_mass_mₑ": 26, "hole_masses_by_direction_mₑ": {"in the ab plane": 27, "along c": 25}, "hole_density_of_states_mass_mₑ": 45, "effective_density_of_valence_states_at_300_K_per_cm3": 7.6e+21, "valence_top_at": "L", "distance_to_the_next_valence_band_eV": 0.0}, "ground_state": {"method": "r²SCAN", "program": "dft", "energy_above_hull_meV_per_atom": 36, "magnetic_order": "none"}, "notes_on_the_results": {"notes": ["HSE06 puts the valence top at Γ, so the holes' masses may differ from these.", "A check of the slopes at some points suggests that the interpolation makes the holes about 11% too heavy."], "on_the_method": {"known_error": "We have no test on bands as narrow as its holes', whose masses depend strongly on the functional, and whose real carriers often hop as small polarons."}}, "run_times": {"this_property": ["r²SCAN single point with band energies, 2 runs (10 atoms, 72 k-points): 8 s (bands at 48 k-points) and 9 s (bands at 55 k-points) on 4 vCPUs (Intel Xeon).", "r²SCAN single point with band energies, 3 runs (10 atoms, 72 k-points): from 5 s (bands at 320 k-points) to 7 s (bands at 204 k-points) on 16 vCPUs (Intel Xeon), summing to 18 s.", "BoltzTraP2, band interpolation and Boltzmann transport (10 atoms, 6 bands, 267 irreducible k-points): 11 s on 4 vCPUs (AMD EPYC).", "Together these used 6.7 vCPU-minutes."]}}